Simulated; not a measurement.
{"material": "amorphous Ge₁₀Te₇₇Se₁₃", "nominal_atomic_percent": {"Ge": 10.0, "Se": 13.0, "Te": 77.0}, "how_its_cells_were_made": "A learned potential (a NEP) cooled 6 melts of about 100 atoms (starting temperature 1200 K) at 0.7 K/ps, under 0.3 GPa, and another, PET-MAD, annealed them. VASP, in r²SCAN+rVV10 without spin, then relaxed each glass's atoms and volume at 0 K. The melts were cooled under a load, which was chosen to bring six trial glasses near their measured densities. So fast a quench leaves more disorder than a real glass has, and the composition may really crystallise or unmix.", "cells": 6, "density": {"method": "The volume that VASP's r²SCAN+rVV10 gave after the learned potential's quench.", "known_error": "It was about 4% under the measured density in 32 chalcogenide glasses and films.", "g_per_cm3": 5.39}, "thermal_conductivity": {"method": "Calculated by the harmonic theory of Allen and Feldman, in r²SCAN+rVV10 without spin, by our plane-wave PAW DFT code. That relaxed each cell's atoms again at its volume, to 0.003 eV/Å, and found its force constants by perturbation theory, at 300 eV and Γ. They were interpolated to 4×4×4 wavevectors, with the long-ranged forces of the Born charges. Those forces are left out in cells 2, 3, 4, 5 and 6, where the filled and empty levels at that k-point, which may be a defect's, lie within 0.5 eV, and the levels there are smeared by 0.05 eV. A mode's diffusivity sums its couplings to the others by the heat flux, and we gave that sum's delta function a Gaussian's standard deviation of 0.26 to 0.27 meV, which is four spacings of the lower half of the modes. The modes have Bose–Einstein statistics, and the structure is frozen at every temperature. Anharmonicity, the long free paths of sound waves, any electrons' heat and a film's interfaces are left out.", "known_error": "It usually reads low, and it failed its check on changes. For about 35 chalcogenide glasses and films at room temperature, it gave a median of about 0.75 of the measured value, and 0.6 to 1.15 for eight in ten. Most bulk selenides read about 0.7, as did Ge₂Sb₂Te₅, the best-measured film, while one laboratory's films and two Te-rich glasses mostly read high. It followed the changes among bulk Ge–Ga–Se glasses, but among like tellurides it did worse than assuming none. Other temperatures are unchecked, and many such glasses soften or crystallise below 600 K.", "numerical_tests": "In tests on about ten chalcogenide cells, another k-point moved the value at 300 K by up to 4%, and the recommended 500 eV by about 1% at most. Leaving out the Born charges' forces lowered it by 2 to 6%. VASP's force constants, with our own sum, gave 7% more in one cell. Twice the atoms moved GeSe₂'s by −1 ± 3%.", "cautions": ["Some of these results are doubtful; see the notes after them."], "at_300_k_w_per_m_k": 0.127, "its_standard_error_over_the_cells": 0.003, "by_cell_at_300_k_w_per_m_k": {"1": 0.121, "2": 0.138, "3": 0.122, "4": 0.128, "5": 0.131, "6": 0.12}, "thermal_diffusivity_at_300_k_mm2_per_s": 0.112, "by_temperature_w_per_m_k": {"100 K": 0.121, "150 K": 0.124, "200 K": 0.126, "250 K": 0.126, "300 K": 0.127, "400 K": 0.127, "500 K": 0.127, "600 K": 0.127}, "notes_on_the_results": {"cautions": ["In cells 2, 3 and 5, some interpolated modes away from Γ are imaginary, and are left out."]}}, "minimum_thermal_conductivity": {"method": "Cahill and Pohl's formula, for comparison, with the speeds of sound from Voigt's averages of VASP's r²SCAN+rVV10 elastic constants. For those a learned potential proposed how the ions follow a strain.", "known_error": "It reads high. For about 35 chalcogenides, the value at 300 K was a median 1.3 times the measured one, and 1.1 to 2.1 for eight in ten. Such cells' Young's moduli average about 14% under the measured ones, so the speeds are probably a little low.", "longitudinal_and_transverse_speeds_km_per_s": [2.12, 1.14], "at_300_k_w_per_m_k": 0.22, "at_high_temperature_w_per_m_k": 0.23}, "thermodynamics": {"method": "Our harmonic sums over the same r²SCAN+rVV10 modes of our DFT code, at constant volume.", "known_error": "They weren't checked against measurements. They leave out anharmonicity, expansion, the glass transition and the configurational entropy.", "heat_capacity_j_per_g_k": {"100 K": 0.176, "150 K": 0.195, "200 K": 0.203, "250 K": 0.207, "300 K": 0.209, "400 K": 0.212, "500 K": 0.213, "600 K": 0.214}, "vibrational_entropy_at_300_k_j_per_k_and_mole_of_atoms": 49.5, "zero_point_energy_mev_per_atom": 18.7}, "vibrations": {"method": "Our sums over the same harmonic r²SCAN+rVV10 modes and Allen–Feldman diffusivities of our DFT code, with the cells pooled. A participation ratio is 1 where all atoms share a mode's energy equally.", "known_error": "They weren't checked against measurements. In four cells of various glasses, VASP's wavenumbers agreed within about 5 cm⁻¹ (root mean square). So small a cell describes the lowest band poorly, and overstates a localised mode's participation ratio.", "columns": ["per cent of the modes", "their mean diffusivity in mm²/s", "per cent of the conductivity at 300 K", "their mean participation ratio at Γ", "per cent of the infrared intensity at Γ, by the Born charges of cell 1"], "by_wavenumber_per_cm": {"0 to 20": [4.4, 0.417, 16.8, 0.4, 0.8], "20 to 40": [13.8, 0.243, 30.7, 0.47, 4.6], "40 to 60": [15.8, 0.168, 24.0, 0.46, 11.0], "60 to 80": [15.9, 0.116, 16.6, 0.42, 12.0], "80 to 100": [11.0, 0.068, 6.7, 0.3, 13.5], "100 to 120": [5.1, 0.029, 1.3, 0.15, 5.8], "120 to 140": [6.2, 0.022, 1.2, 0.13, 11.3], "140 to 160": [8.0, 0.022, 1.5, 0.14, 9.0], "160 to 180": [7.1, 0.011, 0.7, 0.09, 5.9], "180 to 200": [2.7, 0.004, 0.1, 0.05, 2.1], "200 to 220": [2.8, 0.005, 0.1, 0.04, 2.5], "220 to 240": [2.8, 0.003, 0.1, 0.05, 5.0], "240 to 260": [2.0, 0.003, 0.1, 0.05, 8.1], "260 to 280": [1.4, 0.002, 0.0, 0.05, 3.5], "280 to 300": [0.9, 0.002, 0.0, 0.04, 4.1], "300 to 320": [0.2, 0.0, 0.0, 0.03, 0.0], "320 to 340": [0.1, 0.0, 0.0, 0.03, 0.9]}}, "run_times": ["r²SCAN+rVV10 relaxation, perturbation theory with a field and Allen–Feldman sums in our DFT code (100 atoms): 3,249 s on 16 vCPUs (AMD EPYC).", "r²SCAN+rVV10 relaxation, perturbation theory and Allen–Feldman sums in our DFT code, 5 runs (100 atoms): 3,035 to 3,430 s each on 16 vCPUs (AMD EPYC)."]}